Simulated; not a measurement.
{"material": "amorphous B₀.₉Al₀.₁O₁.₅ on 4H-SiC", "family": "amorphous insulators on GaN and silicon carbide", "design": {"channel": "4H-SiC", "host": "B", "guest": "Al", "share": 0.1, "nitrogen": 0}, "what": "one periodic stack of amorphous B₀.₉Al₀.₁O₁.₅ and 4H-SiC(0001), with two interfaces", "formula": "Al5B45C120H24O87Si120", "method": "Quenched from the melt with the learned potential PET-MAD, and partly relaxed in r²SCAN with the channel's inner planes held. The barriers use this stack's line-up, HSE06 edges for the channel, and dielectric-dependent PBE0 edges for the vibrating glass. The channel is two mirrored halves, whose backs are capped with hydrogen and face each other across a gap.", "check_against_measurements": {"summary": "Barriers for holes were compared with 18 photoemission values from three groups, mostly of simple oxides on GaN. A change of insulator within one group's values was 0.63 eV off, against 1.03 eV for predicting no change, but among the metal oxides alone it was hardly better than predicting no change. Barriers for electrons failed the same check (1.6 eV off, no better than no change), and oxynitrides, the interface's own dipole and the other properties are unchecked.", "properties": {"barrier for holes": {"bar": "missed, with an error in a change of 0.63 eV, where 0.5 was allowed and predicting no change gives 1.03", "least_change_taken_as_resolved": "0.65 eV"}}, "failed": {"barrier for electrons": "an error in a change of 1.63 eV, against a bar of 0.50 and 1.60 for predicting no change"}}, "known_limit": "Against 12 measured cases on GaN and SiC, ten of this method's conduction edges were within about 0.8 eV, as often high as low. MgO's was about 3 eV too low, and that of an oxide of Al and Ti 1.5 eV too high. So a change in the barrier for electrons between insulators was no better than predicting none.", "caveats": ["By our own rule, a cell is partly crystallised if its cations' strongest Bragg peak is over half a perfect crystal's. Glassy ones have 0.15 to 0.4 of it, and some lie between.", "The hybrid's gaps of these glasses can miss those of real films by about 2 eV either way. Silica's is 9.9 eV against a measured 8.9 (Afanas'ev and Stesmans, 2000), and MgO's barriers on GaN are 2.3 eV for holes and 0.1 for electrons, against a measured 1.2 and 2.8 (Supardan and colleagues, 2019)."], "quench_ps": 13.8, "partly_crystallised": false, "strongest_bragg_peak_of_the_cations": 0.187, "barriers_ev": {"electrons": 3.804, "holes": 3.091}, "r2scan_gap_at_one_k_point_ev": 2.073, "largest_force_left_ev_angstrom": 0.097, "structure_from_learned_potential": {"lattice_angstrom": [[9.228, 5.328, 0.0], [-9.228, 5.328, 0.0], [0.0, 0.0, 49.765]], "sites_fractional": [["Si", 0.9938, 0.4996, 0.5515], ["Si", 0.1619, 0.8389, 0.5526], ["Si", 0.0007, 0.0024, 0.5497], ["Si", 0.1678, 0.3354, 0.5516], ["Si", 0.3318, 0.6676, 0.5514], ["Si", 0.3321, 0.1698, 0.5516], ["Si", 0.4963, 0.4977, 0.551], ["Si", 0.6677, 0.8339, 0.5522], ["Si", 0.5007, 0.003, 0.5508], ["Si", 0.6651, 0.335, 0.5491], ["Si", 0.832, 0.6678, 0.5426], ["Si", 0.8345, 0.1697, 0.5504], ["C", 0.1629, 0.6693, 0.5403], ["C", 0.3317, 0.0006, 0.5393], ["C", 0.1657, 0.1681, 0.5375], ["C", 0.3329, 0.5034, 0.5379], ["C", 0.5007, 0.8346, 0.5391], ["C", 0.4992, 0.3338, 0.5375], ["C", 0.6644, 0.6668, 0.5383], ["C", 0.832, 0.0005, 0.5385], ["C", 0.6664, 0.1682, 0.5377], ["C", 0.8324, 0.5012, 0.5365], ["C", 0.9988, 0.8345, 0.5368], ["C", 0.0007, 0.3373, 0.5385], ["Si", 0.1662, 0.6671, 0.501], ["Si", 0.333, 0.0001, 0.5007], ["Si", 0.1668, 0.1675, 0.5002], ["Si", 0.3328, 0.5003, 0.5003], ["Si", 0.5002, 0.8336, 0.5006], ["Si", 0.4989, 0.3327, 0.5], ["Si", 0.6652, 0.6666, 0.4994], ["Si", 0.833, 0.0005, 0.5003], ["Si", 0.6661, 0.1664, 0.5], ["Si", 0.8334, 0.4996, 0.4988], ["Si", 0.001, 0.8342, 0.4989], ["Si", 0.0008, 0.3342, 0.5005], ["C", 0.1667, 0.5, 0.4875], ["C", 0.3333, 0.8333, 0.4875], ["C", 0.1667, 1.0, 0.4875], ["C", 0.3333, 0.3333, 0.4875], ["C", 0.5, 0.6667, 0.4875], ["C", 0.5, 0.1667, 0.4875], ["C", 0.6667, 0.5, 0.4875], ["C", 0.8333, 0.8333, 0.4875], ["C", 0.6667, 1.0, 0.4875], ["C", 0.8333, 0.3333, 0.4875], ["C", 0.0, 0.6667, 0.4875], ["C", 0.0, 0.1667, 0.4875], ["Si", 0.1667, 0.5, 0.4495], ["Si", 0.3333, 0.8333, 0.4495], ["Si", 0.1667, 1.0, 0.4495], ["Si", 0.3333, 0.3333, 0.4495], ["Si", 0.5, 0.6667, 0.4495], ["Si", 0.5, 0.1667, 0.4495], ["Si", 0.6667, 0.5, 0.4495], ["Si", 0.8333, 0.8333, 0.4495], ["Si", 0.6667, 1.0, 0.4495], ["Si", 0.8333, 0.3333, 0.4495], ["Si", 0.0, 0.6667, 0.4495], ["Si", 0.0, 0.1667, 0.4495], ["C", 0.1667, 0.6667, 0.4368], ["C", 0.3333, 0.0, 0.4368], ["C", 0.1667, 0.1667, 0.4368], ["C", 0.3333, 0.5, 0.4368], ["C", 0.5, 0.8333, 0.4368], ["C", 0.5, 0.3333, 0.4368], ["C", 0.6667, 0.6667, 0.4368], ["C", 0.8333, 0.0, 0.4368], ["C", 0.6667, 0.1667, 0.4368], ["C", 0.8333, 0.5, 0.4368], ["C", 0.0, 0.8333, 0.4368], ["C", 0.0, 0.3333, 0.4368], ["Si", 0.1667, 0.6667, 0.3989], ["Si", 0.3333, 0.0, 0.3989], ["Si", 0.1667, 0.1667, 0.3989], ["Si", 0.3333, 0.5, 0.3989], ["Si", 0.5, 0.8333, 0.3989], ["Si", 0.5, 0.3333, 0.3989], ["Si", 0.6667, 0.6667, 0.3989], ["Si", 0.8333, 0.0, 0.3989], ["Si", 0.6667, 0.1667, 0.3989], ["Si", 0.8333, 0.5, 0.3989], ["Si", 0.0, 0.8333, 0.3989], ["Si", 0.0, 0.3333, 0.3989], ["C", 1.0, 0.5, 0.3863], ["C", 0.1667, 0.8333, 0.3863], ["C", 0.0, 0.0, 0.3863], ["C", 0.1667, 0.3333, 0.3863], ["C", 0.3333, 0.6667, 0.3863], ["C", 0.3333, 0.1667, 0.3863], ["C", 0.5, 0.5, 0.3863], ["C", 0.6667, 0.8333, 0.3863], ["C", 0.5, 1.0, 0.3863], ["C", 0.6667, 0.3333, 0.3863], ["C", 0.8333, 0.6667, 0.3863], ["C", 0.8333, 0.1667, 0.3863], ["Si", 1.0, 0.5, 0.3483], ["Si", 0.1667, 0.8333, 0.3483], ["Si", 0.0, 0.0, 0.3483], ["Si", 0.1667, 0.3333, 0.3483], ["Si", 0.3333, 0.6667, 0.3483], ["Si", 0.3333, 0.1667, 0.3483], ["Si", 0.5, 0.5, 0.3483], ["Si", 0.6667, 0.8333, 0.3483], ["Si", 0.5, 1.0, 0.3483], ["Si", 0.6667, 0.3333, 0.3483], ["Si", 0.8333, 0.6667, 0.3483], ["Si", 0.8333, 0.1667, 0.3483], ["C", 0.1667, 0.6667, 0.3356], ["C", 0.3333, 0.0, 0.3356], ["C", 0.1667, 0.1667, 0.3356], ["C", 0.3333, 0.5, 0.3356], ["C", 0.5, 0.8333, 0.3356], ["C", 0.5, 0.3333, 0.3356], ["C", 0.6667, 0.6667, 0.3356], ["C", 0.8333, 0.0, 0.3356], ["C", 0.6667, 0.1667, 0.3356], ["C", 0.8333, 0.5, 0.3356], ["C", 0.0, 0.8333, 0.3356], ["C", 0.0, 0.3333, 0.3356], ["H", 0.1667, 0.6667, 0.3141], ["H", 0.3333, 0.0, 0.3141], ["H", 0.1667, 0.1667, 0.3141], ["H", 0.3333, 0.5, 0.3141], ["H", 0.5, 0.8333, 0.3141], ["H", 0.5, 0.3333, 0.3141], ["H", 0.6667, 0.6667, 0.3141], ["H", 0.8333, 0.0, 0.3141], ["H", 0.6667, 0.1667, 0.3141], ["H", 0.8333, 0.5, 0.3141], ["H", 0.0, 0.8333, 0.3141], ["H", 0.0, 0.3333, 0.3141], ["Si", 0.0046, 0.5025, 0.9984], ["Si", 0.1629, 0.8366, 0.9988], ["Si", 0.0002, 0.0126, 0.9986], ["Si", 0.1623, 0.3317, 0.001], ["Si", 0.3343, 0.6712, 0.0013], ["Si", 0.3346, 0.1736, 0.001], ["Si", 0.4948, 0.4969, 0.0019], ["Si", 0.6611, 0.8307, 0.0001], ["Si", 0.5038, 0.0027, 0.0006], ["Si", 0.6626, 0.3346, 0.9984], ["Si", 0.8302, 0.6697, 0.999], ["Si", 0.8252, 0.1651, 0.0009], ["C", 0.1653, 0.6706, 0.0122], ["C", 0.3329, 0.002, 0.0109], ["C", 0.1664, 0.1687, 0.0136], ["C", 0.3287, 0.5004, 0.013], ["C", 0.4998, 0.8359, 0.0137], ["C", 0.5013, 0.335, 0.0139], ["C", 0.6631, 0.6655, 0.0126], ["C", 0.8293, 0.9996, 0.0122], ["C", 0.6642, 0.1714, 0.0134], ["C", 0.8339, 0.5019, 0.0102], ["C", 0.9972, 0.8395, 0.0109], ["C", 0.9956, 0.3327, 0.0122], ["Si", 0.166, 0.6674, 0.0504], ["Si", 0.3331, 0.0001, 0.05], ["Si", 0.1664, 0.1666, 0.051], ["Si", 0.3322, 0.4998, 0.0509], ["Si", 0.5003, 0.834, 0.0511], ["Si", 0.5008, 0.3334, 0.0511], ["Si", 0.6664, 0.6666, 0.0506], ["Si", 0.8327, 0.9997, 0.0504], ["Si", 0.6662, 0.168, 0.0509], ["Si", 0.8334, 0.5, 0.0496], ["Si", 0.9995, 0.8348, 0.0498], ["Si", 0.999, 0.3334, 0.0504], ["C", 0.1667, 0.5, 0.0631], ["C", 0.3333, 0.8333, 0.0631], ["C", 0.1667, 1.0, 0.0631], ["C", 0.3333, 0.3333, 0.0631], ["C", 0.5, 0.6667, 0.0631], ["C", 0.5, 0.1667, 0.0631], ["C", 0.6667, 0.5, 0.0631], ["C", 0.8333, 0.8333, 0.0631], ["C", 0.6667, 1.0, 0.0631], ["C", 0.8333, 0.3333, 0.0631], ["C", 0.0, 0.6667, 0.0631], ["C", 0.0, 0.1667, 0.0631], ["Si", 0.1667, 0.5, 0.1012], ["Si", 0.3333, 0.8333, 0.1012], ["Si", 0.1667, 1.0, 0.1012], ["Si", 0.3333, 0.3333, 0.1012], ["Si", 0.5, 0.6667, 0.1012], ["Si", 0.5, 0.1667, 0.1012], ["Si", 0.6667, 0.5, 0.1012], ["Si", 0.8333, 0.8333, 0.1012], ["Si", 0.6667, 1.0, 0.1012], ["Si", 0.8333, 0.3333, 0.1012], ["Si", 0.0, 0.6667, 0.1012], ["Si", 0.0, 0.1667, 0.1012], ["C", 0.1667, 0.6667, 0.1139], ["C", 0.3333, 0.0, 0.1139], ["C", 0.1667, 0.1667, 0.1139], ["C", 0.3333, 0.5, 0.1139], ["C", 0.5, 0.8333, 0.1139], ["C", 0.5, 0.3333, 0.1139], ["C", 0.6667, 0.6667, 0.1139], ["C", 0.8333, 0.0, 0.1139], ["C", 0.6667, 0.1667, 0.1139], ["C", 0.8333, 0.5, 0.1139], ["C", 0.0, 0.8333, 0.1139], ["C", 0.0, 0.3333, 0.1139], ["Si", 0.1667, 0.6667, 0.1518], ["Si", 0.3333, 0.0, 0.1518], ["Si", 0.1667, 0.1667, 0.1518], ["Si", 0.3333, 0.5, 0.1518], ["Si", 0.5, 0.8333, 0.1518], ["Si", 0.5, 0.3333, 0.1518], ["Si", 0.6667, 0.6667, 0.1518], ["Si", 0.8333, 0.0, 0.1518], ["Si", 0.6667, 0.1667, 0.1518], ["Si", 0.8333, 0.5, 0.1518], ["Si", 0.0, 0.8333, 0.1518], ["Si", 0.0, 0.3333, 0.1518], ["C", 1.0, 0.5, 0.1643], ["C", 0.1667, 0.8333, 0.1643], ["C", 0.0, 0.0, 0.1643], ["C", 0.1667, 0.3333, 0.1643], ["C", 0.3333, 0.6667, 0.1643], ["C", 0.3333, 0.1667, 0.1643], ["C", 0.5, 0.5, 0.1643], ["C", 0.6667, 0.8333, 0.1643], ["C", 0.5, 1.0, 0.1643], ["C", 0.6667, 0.3333, 0.1643], ["C", 0.8333, 0.6667, 0.1643], ["C", 0.8333, 0.1667, 0.1643], ["Si", 1.0, 0.5, 0.2024], ["Si", 0.1667, 0.8333, 0.2024], ["Si", 0.0, 0.0, 0.2024], ["Si", 0.1667, 0.3333, 0.2024], ["Si", 0.3333, 0.6667, 0.2024], ["Si", 0.3333, 0.1667, 0.2024], ["Si", 0.5, 0.5, 0.2024], ["Si", 0.6667, 0.8333, 0.2024], ["Si", 0.5, 1.0, 0.2024], ["Si", 0.6667, 0.3333, 0.2024], ["Si", 0.8333, 0.6667, 0.2024], ["Si", 0.8333, 0.1667, 0.2024], ["C", 0.1667, 0.6667, 0.2151], ["C", 0.3333, 0.0, 0.2151], ["C", 0.1667, 0.1667, 0.2151], ["C", 0.3333, 0.5, 0.2151], ["C", 0.5, 0.8333, 0.2151], ["C", 0.5, 0.3333, 0.2151], ["C", 0.6667, 0.6667, 0.2151], ["C", 0.8333, 0.0, 0.2151], ["C", 0.6667, 0.1667, 0.2151], ["C", 0.8333, 0.5, 0.2151], ["C", 0.0, 0.8333, 0.2151], ["C", 0.0, 0.3333, 0.2151], ["H", 0.1667, 0.6667, 0.2366], ["H", 0.3333, 0.0, 0.2366], ["H", 0.1667, 0.1667, 0.2366], ["H", 0.3333, 0.5, 0.2366], ["H", 0.5, 0.8333, 0.2366], ["H", 0.5, 0.3333, 0.2366], ["H", 0.6667, 0.6667, 0.2366], ["H", 0.8333, 0.0, 0.2366], ["H", 0.6667, 0.1667, 0.2366], ["H", 0.8333, 0.5, 0.2366], ["H", 0.0, 0.8333, 0.2366], ["H", 0.0, 0.3333, 0.2366], ["O", 0.3667, 0.4926, 0.8678], ["O", 0.5355, 0.8496, 0.8037], ["B", 0.6674, 0.1103, 0.9562], ["O", 0.5661, 0.5171, 0.8266], ["B", 0.9235, 0.4831, 0.7507], ["Al", 0.4908, 0.0861, 0.7412], ["O", 0.7293, 0.7473, 0.9301], ["O", 0.3328, 0.1852, 0.5836], ["O", 0.0853, 0.672, 0.9302], ["O", 0.153, 0.3107, 0.8881], ["B", 0.1253, 0.6121, 0.6383], ["B", 0.8834, 0.8789, 0.794], ["B", 0.46, 0.4742, 0.6446], ["O", 0.0031, 0.9814, 0.5816], ["O", 0.4722, 0.4722, 0.9694], ["B", 0.7629, 0.1825, 0.7128], ["O", 0.9615, 0.356, 0.9021], ["B", 0.1113, 0.5743, 0.9431], ["B", 0.507, 0.1769, 0.7982], ["B", 0.3443, 0.9253, 0.8211], ["O", 0.4838, 0.8385, 0.6168], ["B", 0.2969, 0.3687, 0.8808], ["O", 0.9793, 0.8172, 0.9325], ["B", 0.3389, 0.7891, 0.7254], ["B", 0.5506, 0.8278, 0.7004], ["B", 0.107, 0.88, 0.7975], ["O", 0.8849, 0.8638, 0.7666], ["B", 0.6647, 0.8948, 0.7922], ["O", 0.8318, 0.4083, 0.6682], ["O", 0.9926, 0.8476, 0.7275], ["O", 0.6902, 0.9598, 0.7675], ["O", 0.6304, 0.8484, 0.7238], ["B", 0.0729, 0.7772, 0.9431], ["B", 0.843, 0.7489, 0.9428], ["O", 0.0319, 0.5064, 0.9658], ["O", 0.0545, 0.932, 0.6244], ["O", 0.9076, 0.3576, 0.7633], ["O", 0.7075, 0.4887, 0.6973], ["B", 0.3528, 0.6383, 0.9438], ["O", 0.0559, 0.2873, 0.6718], ["O", 0.1169, 0.8839, 0.7697], ["O", 0.0209, 0.2048, 0.9281], ["O", 0.5008, 0.6078, 0.6341], ["B", 0.8411, 0.4024, 0.8363], ["O", 0.3789, 0.84, 0.8364], ["O", 0.5162, 0.1619, 0.772], ["B", 0.6589, 0.9546, 0.7416], ["B", 0.8263, 0.1239, 0.608], ["Al", 0.3358, 0.3382, 0.5987], ["O", 0.1377, 0.8562, 0.5847], ["O", 0.73, 0.2881, 0.7085], ["O", 0.6605, 0.1749, 0.933], ["O", 0.6138, 0.8449, 0.6758], ["B", 0.6136, 0.427, 0.8244], ["B", 0.8756, 0.4784, 0.6443], ["O", 0.1274, 0.5114, 0.6942], ["B", 0.7463, 0.5083, 0.8719], ["O", 0.7249, 0.6992, 0.6795], ["B", 0.0791, 0.8507, 0.7088], ["O", 0.199, 0.1777, 0.714], ["O", 0.1422, 0.5006, 0.6474], ["O", 0.6905, 0.354, 0.5814], ["Al", 0.5425, 0.5988, 0.8557], ["O", 0.005, 0.0554, 0.9662], ["O", 0.6451, 0.3305, 0.9653], ["O", 0.7414, 0.4506, 0.8434], ["O", 0.8627, 0.1545, 0.7031], ["O", 0.525, 0.4625, 0.668], ["B", 0.1072, 0.5676, 0.7165], ["O", 0.2163, 0.6635, 0.7323], ["O", 0.2338, 0.7214, 0.6241], ["O", 0.7741, 0.8886, 0.8056], ["O", 0.3486, 0.686, 0.9692], ["O", 0.3429, 0.2064, 0.9685], ["O", 0.1853, 0.3393, 0.5835], ["O", 0.5363, 0.0152, 0.9681], ["O", 0.6866, 0.0629, 0.6189], ["O", 0.9689, 0.5288, 0.7257], ["B", 0.0513, 0.2951, 0.9059], ["O", 0.3264, 0.6712, 0.5842], ["O", 0.6744, 0.5764, 0.8758], ["B", 0.9036, 0.4035, 0.883], ["O", 0.154, 0.8386, 0.966], ["O", 0.6469, 0.8171, 0.9677], ["O", 0.4437, 0.0684, 0.8168], ["O", 0.799, 0.1538, 0.9681], ["O", 0.4823, 0.6808, 0.9315], ["O", 0.7579, 0.8409, 0.6399], ["O", 0.3889, 0.9008, 0.7421], ["Al", 0.9482, 0.995, 0.6398], ["B", 0.3396, 0.7374, 0.6081], ["B", 0.311, 0.1718, 0.7154], ["O", 0.6599, 0.0831, 0.7314], ["B", 0.0572, 0.19, 0.9534], ["O", 0.9536, 0.4892, 0.5839], ["O", 0.5472, 0.3016, 0.919], ["O", 0.3561, 0.3438, 0.9309], ["B", 0.6154, 0.2718, 0.939], ["O", 0.4271, 0.1628, 0.7179], ["O", 0.6727, 0.8222, 0.5844], ["B", 0.6499, 0.5513, 0.6811], ["O", 0.5468, 0.7584, 0.8474], ["O", 0.4895, 0.4908, 0.583], ["O", 0.9142, 0.3796, 0.8559], ["O", 0.5765, 0.3172, 0.8079], ["B", 0.5619, 0.9805, 0.6059], ["O", 0.8596, 0.3772, 0.8106], ["O", 0.8396, 0.1797, 0.5825], ["B", 0.7005, 0.796, 0.6662], ["B", 0.0006, 0.8655, 0.7549], ["B", 0.1027, 0.4299, 0.6717], ["B", 0.7581, 0.3986, 0.6912], ["B", 0.4903, 0.8135, 0.8305], ["O", 0.2034, 0.8685, 0.8132], ["O", 0.411, 0.7926, 0.7016], ["O", 0.3616, 0.3516, 0.6326], ["B", 0.8766, 0.4206, 0.785], ["O", 0.8207, 0.6703, 0.9664], ["O", 0.9453, 0.0347, 0.6737], ["O", 0.7953, 0.4053, 0.6226], ["O", 0.3752, 0.2952, 0.8865], ["O", 0.2203, 0.5553, 0.932], ["B", 0.0704, 0.9254, 0.598], ["O", 0.9329, 0.1236, 0.621], ["O", 0.5073, 0.0091, 0.5837], ["B", 0.9588, 0.1586, 0.6833], ["O", 0.9908, 0.8808, 0.8095], ["O", 0.1554, 0.8422, 0.6914], ["O", 0.8845, 0.5425, 0.7723], ["O", 0.8278, 0.4756, 0.889], ["Al", 0.6092, 0.7613, 0.6168], ["B", 0.4269, 0.3106, 0.9117], ["B", 0.817, 0.4177, 0.5957], ["O", 0.9975, 0.6104, 0.6413], ["B", 0.3885, 0.3408, 0.957], ["B", 0.6163, 0.7454, 0.9434], ["O", 0.1499, 0.3143, 0.9681]]}, "structure_after_r2scan": {"lattice_angstrom": [[9.228, 5.328, 0.0], [-9.228, 5.328, 0.0], [0.0, 0.0, 49.765]], "sites_fractional": [["Si", 0.9956, 0.4972, 0.5513], ["Si", 0.1645, 0.8358, 0.552], ["Si", 0.0025, 0.9998, 0.5498], ["Si", 0.1688, 0.3329, 0.5517], ["Si", 0.3324, 0.665, 0.5516], ["Si", 0.3336, 0.1676, 0.5514], ["Si", 0.4971, 0.496, 0.5508], ["Si", 0.6699, 0.8307, 0.552], ["Si", 0.5024, 0.9998, 0.5514], ["Si", 0.6665, 0.3338, 0.5496], ["Si", 0.8332, 0.6659, 0.5428], ["Si", 0.8366, 0.1669, 0.5508], ["C", 0.1644, 0.6669, 0.5401], ["C", 0.3344, 0.9991, 0.5393], ["C", 0.1668, 0.1659, 0.5375], ["C", 0.3333, 0.5014, 0.5379], ["C", 0.5018, 0.832, 0.5393], ["C", 0.5008, 0.3323, 0.5376], ["C", 0.6651, 0.6643, 0.5379], ["C", 0.8338, 0.9985, 0.5387], ["C", 0.668, 0.1662, 0.5384], ["C", 0.8335, 0.4996, 0.5367], ["C", 0.0004, 0.8325, 0.5367], ["C", 0.0015, 0.3345, 0.5386], ["Si", 0.1664, 0.6666, 0.501], ["Si", 0.3338, 0.9998, 0.5008], ["Si", 0.1667, 0.1671, 0.5002], ["Si", 0.3328, 0.4999, 0.5004], ["Si", 0.5005, 0.8332, 0.5008], ["Si", 0.4994, 0.3324, 0.5002], ["Si", 0.6654, 0.6661, 0.4994], ["Si", 0.8333, 0.0002, 0.5005], ["Si", 0.6662, 0.166, 0.5004], ["Si", 0.8334, 0.4995, 0.4989], ["Si", 0.0009, 0.8337, 0.499], ["Si", 0.0011, 0.3338, 0.5006], ["C", 0.1667, 0.5, 0.4875], ["C", 0.3333, 0.8333, 0.4875], ["C", 0.1667, 1.0, 0.4875], ["C", 0.3333, 0.3333, 0.4875], ["C", 0.5, 0.6667, 0.4875], ["C", 0.5, 0.1667, 0.4875], ["C", 0.6667, 0.5, 0.4875], ["C", 0.8333, 0.8333, 0.4875], ["C", 0.6667, 1.0, 0.4875], ["C", 0.8333, 0.3333, 0.4875], ["C", 0.0, 0.6667, 0.4875], ["C", 0.0, 0.1667, 0.4875], ["Si", 0.1667, 0.5, 0.4495], ["Si", 0.3333, 0.8333, 0.4495], ["Si", 0.1667, 1.0, 0.4495], ["Si", 0.3333, 0.3333, 0.4495], ["Si", 0.5, 0.6667, 0.4495], ["Si", 0.5, 0.1667, 0.4495], ["Si", 0.6667, 0.5, 0.4495], ["Si", 0.8333, 0.8333, 0.4495], ["Si", 0.6667, 1.0, 0.4495], ["Si", 0.8333, 0.3333, 0.4495], ["Si", 0.0, 0.6667, 0.4495], ["Si", 0.0, 0.1667, 0.4495], ["C", 0.1667, 0.6667, 0.4368], ["C", 0.3333, 0.0, 0.4368], ["C", 0.1667, 0.1667, 0.4368], ["C", 0.3333, 0.5, 0.4368], ["C", 0.5, 0.8333, 0.4368], ["C", 0.5, 0.3333, 0.4368], ["C", 0.6667, 0.6667, 0.4368], ["C", 0.8333, 0.0, 0.4368], ["C", 0.6667, 0.1667, 0.4368], ["C", 0.8333, 0.5, 0.4368], ["C", 0.0, 0.8333, 0.4368], ["C", 0.0, 0.3333, 0.4368], ["Si", 0.1667, 0.6667, 0.3989], ["Si", 0.3333, 0.0, 0.3989], ["Si", 0.1667, 0.1667, 0.3989], ["Si", 0.3333, 0.5, 0.3989], ["Si", 0.5, 0.8333, 0.3989], ["Si", 0.5, 0.3333, 0.3989], ["Si", 0.6667, 0.6667, 0.3989], ["Si", 0.8333, 0.0, 0.3989], ["Si", 0.6667, 0.1667, 0.3989], ["Si", 0.8333, 0.5, 0.3989], ["Si", 0.0, 0.8333, 0.3989], ["Si", 0.0, 0.3333, 0.3989], ["C", 1.0, 0.5, 0.3863], ["C", 0.1667, 0.8333, 0.3863], ["C", 0.0, 0.0, 0.3863], ["C", 0.1667, 0.3333, 0.3863], ["C", 0.3333, 0.6667, 0.3863], ["C", 0.3333, 0.1667, 0.3863], ["C", 0.5, 0.5, 0.3863], ["C", 0.6667, 0.8333, 0.3863], ["C", 0.5, 1.0, 0.3863], ["C", 0.6667, 0.3333, 0.3863], ["C", 0.8333, 0.6667, 0.3863], ["C", 0.8333, 0.1667, 0.3863], ["Si", 1.0, 0.5, 0.3483], ["Si", 0.1667, 0.8333, 0.3483], ["Si", 0.0, 0.0, 0.3483], ["Si", 0.1667, 0.3333, 0.3483], ["Si", 0.3333, 0.6667, 0.3483], ["Si", 0.3333, 0.1667, 0.3483], ["Si", 0.5, 0.5, 0.3483], ["Si", 0.6667, 0.8333, 0.3483], ["Si", 0.5, 1.0, 0.3483], ["Si", 0.6667, 0.3333, 0.3483], ["Si", 0.8333, 0.6667, 0.3483], ["Si", 0.8333, 0.1667, 0.3483], ["C", 0.1667, 0.6667, 0.3356], ["C", 0.3333, 0.0, 0.3356], ["C", 0.1667, 0.1667, 0.3356], ["C", 0.3333, 0.5, 0.3356], ["C", 0.5, 0.8333, 0.3356], ["C", 0.5, 0.3333, 0.3356], ["C", 0.6667, 0.6667, 0.3356], ["C", 0.8333, 0.0, 0.3356], ["C", 0.6667, 0.1667, 0.3356], ["C", 0.8333, 0.5, 0.3356], ["C", 0.0, 0.8333, 0.3356], ["C", 0.0, 0.3333, 0.3356], ["H", 0.1667, 0.6667, 0.3141], ["H", 0.3333, 0.0, 0.3141], ["H", 0.1667, 0.1667, 0.3141], ["H", 0.3333, 0.5, 0.3141], ["H", 0.5, 0.8333, 0.3141], ["H", 0.5, 0.3333, 0.3141], ["H", 0.6667, 0.6667, 0.3141], ["H", 0.8333, 0.0, 0.3141], ["H", 0.6667, 0.1667, 0.3141], ["H", 0.8333, 0.5, 0.3141], ["H", 0.0, 0.8333, 0.3141], ["H", 0.0, 0.3333, 0.3141], ["Si", 0.0056, 0.5001, 0.9985], ["Si", 0.1639, 0.8342, 0.9987], ["Si", 0.0015, 0.0069, 0.9999], ["Si", 0.1619, 0.3279, 0.0008], ["Si", 0.3354, 0.67, 0.0012], ["Si", 0.3357, 0.1726, 0.0008], ["Si", 0.4963, 0.4961, 0.002], ["Si", 0.663, 0.8293, 0.0003], ["Si", 0.5055, 0.0007, 0.0005], ["Si", 0.6641, 0.3325, 0.9985], ["Si", 0.8313, 0.6676, 0.9992], ["Si", 0.8282, 0.163, 0.0012], ["C", 0.1665, 0.6689, 0.0122], ["C", 0.3342, 0.0008, 0.0105], ["C", 0.1678, 0.1665, 0.0139], ["C", 0.3291, 0.4986, 0.0127], ["C", 0.5009, 0.8341, 0.0137], ["C", 0.5027, 0.3338, 0.0138], ["C", 0.6646, 0.6642, 0.0127], ["C", 0.8309, 0.9974, 0.0126], ["C", 0.6661, 0.1696, 0.0134], ["C", 0.835, 0.5001, 0.0101], ["C", 0.9985, 0.8359, 0.0115], ["C", 0.997, 0.3313, 0.0124], ["Si", 0.1662, 0.667, 0.0502], ["Si", 0.3334, 0.9999, 0.0499], ["Si", 0.1668, 0.1664, 0.051], ["Si", 0.332, 0.4994, 0.0507], ["Si", 0.5005, 0.8337, 0.051], ["Si", 0.501, 0.3332, 0.051], ["Si", 0.6664, 0.6663, 0.0506], ["Si", 0.8327, 0.9991, 0.0505], ["Si", 0.6665, 0.1677, 0.0508], ["Si", 0.8335, 0.4995, 0.0496], ["Si", 0.9996, 0.8339, 0.05], ["Si", 0.9992, 0.3331, 0.0505], ["C", 0.1667, 0.5, 0.0631], ["C", 0.3333, 0.8333, 0.0631], ["C", 0.1667, 1.0, 0.0631], ["C", 0.3333, 0.3333, 0.0631], ["C", 0.5, 0.6667, 0.0631], ["C", 0.5, 0.1667, 0.0631], ["C", 0.6667, 0.5, 0.0631], ["C", 0.8333, 0.8333, 0.0631], ["C", 0.6667, 1.0, 0.0631], ["C", 0.8333, 0.3333, 0.0631], ["C", 0.0, 0.6667, 0.0631], ["C", 0.0, 0.1667, 0.0631], ["Si", 0.1667, 0.5, 0.1012], ["Si", 0.3333, 0.8333, 0.1012], ["Si", 0.1667, 1.0, 0.1012], ["Si", 0.3333, 0.3333, 0.1012], ["Si", 0.5, 0.6667, 0.1012], ["Si", 0.5, 0.1667, 0.1012], ["Si", 0.6667, 0.5, 0.1012], ["Si", 0.8333, 0.8333, 0.1012], ["Si", 0.6667, 1.0, 0.1012], ["Si", 0.8333, 0.3333, 0.1012], ["Si", 0.0, 0.6667, 0.1012], ["Si", 0.0, 0.1667, 0.1012], ["C", 0.1667, 0.6667, 0.1139], ["C", 0.3333, 0.0, 0.1139], ["C", 0.1667, 0.1667, 0.1139], ["C", 0.3333, 0.5, 0.1139], ["C", 0.5, 0.8333, 0.1139], ["C", 0.5, 0.3333, 0.1139], ["C", 0.6667, 0.6667, 0.1139], ["C", 0.8333, 0.0, 0.1139], ["C", 0.6667, 0.1667, 0.1139], ["C", 0.8333, 0.5, 0.1139], ["C", 0.0, 0.8333, 0.1139], ["C", 0.0, 0.3333, 0.1139], ["Si", 0.1667, 0.6667, 0.1518], ["Si", 0.3333, 0.0, 0.1518], ["Si", 0.1667, 0.1667, 0.1518], ["Si", 0.3333, 0.5, 0.1518], ["Si", 0.5, 0.8333, 0.1518], ["Si", 0.5, 0.3333, 0.1518], ["Si", 0.6667, 0.6667, 0.1518], ["Si", 0.8333, 0.0, 0.1518], ["Si", 0.6667, 0.1667, 0.1518], ["Si", 0.8333, 0.5, 0.1518], ["Si", 0.0, 0.8333, 0.1518], ["Si", 0.0, 0.3333, 0.1518], ["C", 1.0, 0.5, 0.1643], ["C", 0.1667, 0.8333, 0.1643], ["C", 0.0, 0.0, 0.1643], ["C", 0.1667, 0.3333, 0.1643], ["C", 0.3333, 0.6667, 0.1643], ["C", 0.3333, 0.1667, 0.1643], ["C", 0.5, 0.5, 0.1643], ["C", 0.6667, 0.8333, 0.1643], ["C", 0.5, 1.0, 0.1643], ["C", 0.6667, 0.3333, 0.1643], ["C", 0.8333, 0.6667, 0.1643], ["C", 0.8333, 0.1667, 0.1643], ["Si", 1.0, 0.5, 0.2024], ["Si", 0.1667, 0.8333, 0.2024], ["Si", 0.0, 0.0, 0.2024], ["Si", 0.1667, 0.3333, 0.2024], ["Si", 0.3333, 0.6667, 0.2024], ["Si", 0.3333, 0.1667, 0.2024], ["Si", 0.5, 0.5, 0.2024], ["Si", 0.6667, 0.8333, 0.2024], ["Si", 0.5, 1.0, 0.2024], ["Si", 0.6667, 0.3333, 0.2024], ["Si", 0.8333, 0.6667, 0.2024], ["Si", 0.8333, 0.1667, 0.2024], ["C", 0.1667, 0.6667, 0.2151], ["C", 0.3333, 0.0, 0.2151], ["C", 0.1667, 0.1667, 0.2151], ["C", 0.3333, 0.5, 0.2151], ["C", 0.5, 0.8333, 0.2151], ["C", 0.5, 0.3333, 0.2151], ["C", 0.6667, 0.6667, 0.2151], ["C", 0.8333, 0.0, 0.2151], ["C", 0.6667, 0.1667, 0.2151], ["C", 0.8333, 0.5, 0.2151], ["C", 0.0, 0.8333, 0.2151], ["C", 0.0, 0.3333, 0.2151], ["H", 0.1667, 0.6667, 0.2366], ["H", 0.3333, 0.0, 0.2366], ["H", 0.1667, 0.1667, 0.2366], ["H", 0.3333, 0.5, 0.2366], ["H", 0.5, 0.8333, 0.2366], ["H", 0.5, 0.3333, 0.2366], ["H", 0.6667, 0.6667, 0.2366], ["H", 0.8333, 0.0, 0.2366], ["H", 0.6667, 0.1667, 0.2366], ["H", 0.8333, 0.5, 0.2366], ["H", 0.0, 0.8333, 0.2366], ["H", 0.0, 0.3333, 0.2366], ["O", 0.3908, 0.4816, 0.8676], ["O", 0.639, 0.873, 0.8087], ["B", 0.6751, 0.106, 0.9566], ["O", 0.5857, 0.4784, 0.8287], ["B", 0.9505, 0.4635, 0.7628], ["Al", 0.5219, 0.0182, 0.7473], ["O", 0.7328, 0.7447, 0.9302], ["O", 0.3341, 0.1813, 0.5834], ["O", 0.0924, 0.6667, 0.9306], ["O", 0.1674, 0.3111, 0.887], ["B", 0.1575, 0.576, 0.647], ["B", 0.972, 0.8663, 0.7946], ["B", 0.4855, 0.4592, 0.6432], ["O", 0.0088, 0.977, 0.5818], ["O", 0.4765, 0.4738, 0.9694], ["B", 0.7984, 0.1519, 0.7161], ["O", 0.9708, 0.3224, 0.9071], ["B", 0.1148, 0.5668, 0.9435], ["B", 0.5487, 0.1475, 0.802], ["B", 0.4206, 0.913, 0.8253], ["O", 0.4932, 0.8228, 0.6164], ["B", 0.31, 0.3575, 0.8803], ["O", 0.9806, 0.807, 0.9317], ["B", 0.3886, 0.7179, 0.7317], ["B", 0.6016, 0.7761, 0.7048], ["B", 0.1929, 0.8611, 0.7979], ["O", 0.9771, 0.8585, 0.767], ["B", 0.7563, 0.8922, 0.795], ["O", 0.8481, 0.3269, 0.6663], ["O", 0.0952, 0.8599, 0.7275], ["O", 0.7704, 0.9384, 0.7689], ["O", 0.6971, 0.826, 0.7261], ["B", 0.0759, 0.7709, 0.943], ["B", 0.8463, 0.7444, 0.9426], ["O", 0.0333, 0.4998, 0.9661], ["O", 0.078, 0.9381, 0.6239], ["O", 0.9137, 0.3194, 0.7689], ["O", 0.7469, 0.447, 0.6907], ["B", 0.3568, 0.6367, 0.9441], ["O", 0.1034, 0.2709, 0.6782], ["O", 0.2051, 0.8691, 0.7699], ["O", 0.0541, 0.1771, 0.9272], ["O", 0.5375, 0.5992, 0.6347], ["B", 0.8209, 0.316, 0.8419], ["O", 0.4632, 0.8334, 0.8401], ["O", 0.5468, 0.0992, 0.7774], ["B", 0.7219, 0.93, 0.7441], ["B", 0.8335, 0.1168, 0.6086], ["Al", 0.3375, 0.334, 0.5984], ["O", 0.1441, 0.8512, 0.5843], ["O", 0.7648, 0.2563, 0.7106], ["O", 0.6719, 0.1722, 0.9334], ["O", 0.6525, 0.7964, 0.6791], ["B", 0.6306, 0.3872, 0.8256], ["B", 0.8924, 0.4136, 0.644], ["O", 0.0823, 0.4365, 0.7068], ["B", 0.7513, 0.4571, 0.8745], ["O", 0.7714, 0.6601, 0.672], ["B", 0.1438, 0.8069, 0.7095], ["O", 0.2992, 0.2046, 0.7195], ["O", 0.2015, 0.5102, 0.6645], ["O", 0.6938, 0.3533, 0.582], ["Al", 0.5711, 0.5676, 0.8573], ["O", 0.0103, 0.0403, 0.9673], ["O", 0.6473, 0.3251, 0.9652], ["O", 0.7364, 0.385, 0.8469], ["O", 0.8986, 0.1241, 0.7065], ["O", 0.5597, 0.4298, 0.6631], ["B", 0.1233, 0.5303, 0.7273], ["O", 0.2561, 0.6036, 0.7382], ["O", 0.257, 0.6771, 0.63], ["O", 0.8632, 0.8753, 0.8068], ["O", 0.3516, 0.6889, 0.969], ["O", 0.3459, 0.208, 0.9684], ["O", 0.1866, 0.3348, 0.5836], ["O", 0.5427, 0.0135, 0.9682], ["O", 0.6925, 0.0453, 0.6189], ["O", 0.014, 0.5416, 0.7411], ["B", 0.0697, 0.2721, 0.907], ["O", 0.3213, 0.6631, 0.5844], ["O", 0.6886, 0.5335, 0.8781], ["B", 0.8962, 0.3456, 0.8878], ["O", 0.1541, 0.8351, 0.966], ["O", 0.6525, 0.8166, 0.9677], ["O", 0.5049, 0.0623, 0.8245], ["O", 0.8061, 0.1482, 0.9684], ["O", 0.4864, 0.6796, 0.9318], ["O", 0.7825, 0.8317, 0.6388], ["O", 0.4501, 0.8344, 0.7476], ["Al", 0.9661, 0.9935, 0.6394], ["B", 0.3472, 0.7147, 0.6098], ["B", 0.3735, 0.1469, 0.7214], ["O", 0.7027, 0.0505, 0.7354], ["B", 0.0683, 0.1724, 0.9539], ["O", 0.956, 0.4823, 0.5836], ["O", 0.549, 0.2851, 0.919], ["O", 0.3727, 0.3482, 0.9303], ["B", 0.6212, 0.2644, 0.9393], ["O", 0.4455, 0.0792, 0.7236], ["O", 0.6802, 0.8162, 0.5841], ["B", 0.6905, 0.5125, 0.6749], ["O", 0.6239, 0.7434, 0.8493], ["O", 0.4891, 0.488, 0.5828], ["O", 0.8794, 0.2839, 0.8627], ["O", 0.6013, 0.2941, 0.8053], ["B", 0.5672, 0.9651, 0.6057], ["O", 0.8469, 0.2877, 0.8167], ["O", 0.8464, 0.1738, 0.5831], ["B", 0.733, 0.7584, 0.664], ["B", 0.093, 0.8614, 0.7553], ["B", 0.1304, 0.406, 0.6836], ["B", 0.7869, 0.3451, 0.689], ["B", 0.5785, 0.8141, 0.8338], ["O", 0.2896, 0.8457, 0.8128], ["O", 0.4568, 0.7081, 0.7087], ["O", 0.3677, 0.3476, 0.6322], ["B", 0.882, 0.3609, 0.7933], ["O", 0.8244, 0.6691, 0.9666], ["O", 0.9785, 0.0192, 0.6738], ["O", 0.8033, 0.3667, 0.6222], ["O", 0.3767, 0.2742, 0.8868], ["O", 0.2245, 0.5469, 0.933], ["B", 0.0827, 0.9251, 0.5975], ["O", 0.9414, 0.123, 0.6226], ["O", 0.5102, 0.9988, 0.5845], ["B", 0.9956, 0.1378, 0.6864], ["O", 0.0787, 0.8648, 0.8098], ["O", 0.1862, 0.7521, 0.693], ["O", 0.9115, 0.5018, 0.7873], ["O", 0.8346, 0.4312, 0.892], ["Al", 0.6279, 0.7553, 0.6169], ["B", 0.4329, 0.2997, 0.9118], ["B", 0.8217, 0.4025, 0.5958], ["O", 0.0174, 0.5417, 0.6428], ["B", 0.3974, 0.3428, 0.9567], ["B", 0.6208, 0.7441, 0.9436], ["O", 0.1459, 0.3018, 0.9682]]}, "definitions": "The barrier for holes is the channel's valence edge less the insulator's, and that for electrons is the insulator's conduction edge less the channel's. By our own rule, the glass's valence edge passes over one filled level for every 20 anions, which in oxides usually puts it 0.2 to 0.7 eV under the highest, and with nitrogen can put it further. Its conduction edge passes over up to as many empty levels that are spread over fewer than ten atoms.", "run_times": ["r²SCAN and HSE06 on the channel's crystal (8 atoms): 8 s on 16 vCPUs (Intel Xeon).", "melt, quench and vibrations of the glass with PET-MAD, 6 runs (130 atoms): 1,109 to 1,446 s each on 4 vCPUs (Intel Xeon).", "r²SCAN relaxation of the glass in the DFT code, 6 runs (130 atoms): 233 to 2,054 s each on 16 vCPUs (AMD EPYC, Intel Xeon).", "levels of the glass in the DFT code, once with HSE06 and twice with dielectric-dependent PBE0, 6 runs (130 atoms): 219 to 491 s each on 16 vCPUs (AMD EPYC, Intel Xeon).", "melt and quench of the insulator on the channel with PET-MAD, 10 runs (305 atoms): 777 to 4,238 s each on 16 vCPUs (AMD EPYC, Intel Xeon).", "r²SCAN relaxation of the stack in the DFT code, 10 runs (401 atoms): 244 to 392 s each on 16 vCPUs (AMD EPYC, Intel Xeon)."]}